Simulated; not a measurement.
{"reaction": "AsH2(NEtMe) → AsH2 + NEtMe", "what": "Loss of NEtMe from (ethylmethylamino)arsine as a radical, in the gas", "ligands": {"NEtMe": "ethylmethylamido"}, "about": "Each species is calculated as one uncharged molecule in vacuum, in its lowest form found, whatever its form in a real solid, liquid or vapour. Molecules are chosen to fill series, and some have never been made.", "series": ["Loss of NEtMe from MH2(NEtMe) as a radical, in the gas", "Loss of X from AsH2X as a radical, in the gas", "Loss of NEtMe from As(NEtMe)Z2 as a radical, in the gas"], "method": {"program": "Our DFT code, in Gaussian basis sets, with all electrons and scalar relativity (X2C).", "structures": "Shapes, conformers and spins were searched with the learned potential OrbMol-v2. The lowest few of each spin were then relaxed in PBE0-D3(BJ), which also gave the harmonic vibrations. That used x2c-TZVPPall on C and H, and the energies' basis on other atoms.", "energies": "Single points on those structures, each with a search for lower electronic states, in x2c-TZVPPall (quadruple zeta from K on) with added diffuse functions, and with no counterpoise correction. Open shells are unrestricted, and so is a singlet where that lowers it. Each species has the spin that is lowest in ωB97M-V, which is the main method. ωB97M(2) is a double hybrid.", "CCSD(T)": "On restricted Hartree–Fock orbitals, in x2c-TZVPPall, plus MP2's change on going to x2c-QZVPPall with added diffuse functions. Hf to Hg instead have cc-pwCVTZ-PP and cc-pwCVQZ-PP, with core potentials. The valence is correlated, with any shells just under it, and the rest is frozen. It isn't extrapolated to a complete basis.", "ωB97M-V in PySCF": "A repeat in a second code, PySCF, on the same structures, in def2-TZVPPD, which has core potentials beyond Kr and otherwise no relativity.", "thermal_terms": "An ideal gas at 1 bar, of rigid rotors with PBE0-D3(BJ)'s unscaled harmonic vibrations. The entropy of modes under about 100 cm⁻¹ is damped by Grimme's formula. Only one conformer counts, so entropies and free energies of floppy molecules are rough. All the methods share these terms, and the spin–orbit shift.", "charges_and_bond_orders": "Intrinsic charges and spin populations come from our DFT code's own form of intrinsic atomic orbitals, and bond orders are Wiberg–Mayer indices in similar orbitals.", "spin_orbit_coupling": "Only degenerate radicals' first-order lowering is counted, from their PBE0 orbitals, or for a free atom from our DFT code's built-in PBE atom."}, "check_against_measurements": "This reaction counts as unchecked, as the check had too few cases like it. On 36 measured main-group bond enthalpies (nearly all to H, halogens or alkyls, and none of them to Ga or In), ωB97M-V is off by a mean of 10 kJ/mol (3.1%), and passes the marks that were set beforehand.", "check_of_the_search": "Of 139 random reactions that were searched again, with 2.5 times the effort and other random starts, 0 of 263 species and 2 of 32 saddles came out over 4 kJ/mol lower. The largest fall in a barrier was 41 kJ/mol (13%). The reaction enthalpies moved by a mean of 0.1 kJ/mol (0.04%). That leaves out 1 whose repeat hadn't ended.", "products_less_reactants": {"enthalpy_at_298_K_kJ_per_mol": {"ωB97M-V": 218.1, "PBE0-D3(BJ)": 212.2, "r²SCAN-D4": 196.9, "ωB97M(2)": 230.7, "CCSD(T)": 224.7, "ωB97M-V in PySCF": 224.2}, "agreement": "The 6 values agree on its sign. They span 34 kJ/mol, or 15% of ωB97M-V's.", "its_parts_kJ_per_mol": {"ωB97M-V electronic energy": 234.3, "spin–orbit shift": 0.0, "PBE0-D3(BJ) zero-point energy": -22.0, "heating to 298 K": 5.8}, "PBE0-D3(BJ)_entropy_at_298_K_J_per_mol_K": 179, "ωB97M-V_Gibbs_energy_at_1_bar_kJ_per_mol": {"298 K": 165, "500 K": 129, "700 K": 94}, "D3(BJ)_dispersion's_part_of_PBE0's_value_kJ_per_mol": 12.9}, "the_broken_bond_in_PBE0-D3(BJ)": {"ligand": "NEtMe", "distances_Å": {"As–N": 1.846}, "bond_order": 0.93, "relaxed_force_constant_N_per_m": 293, "ligand's_intrinsic_charge_e": -0.25, "ligand's_Bader_charge_e": -0.46, "electronic_energy_to_part_the_unrelaxed_fragments_kJ_per_mol": 239, "their_relaxation_afterwards_kJ_per_mol": {"the rest": 0, "the ligand": -11}}, "ceilings_on_the_rate": {"method": "A rough ceiling, as no path was searched: the equilibrium constant, times the rate at which the two products would rejoin if every collision of hard spheres 5 Å across did so, and at most kT/h. A barrier to rejoining, a change of spin or the need to line up makes the real rate lower, perhaps by powers of ten. It's the forward rate alone, in the high-pressure limit, so a small molecule at a reactor's pressure can be far slower, and a surface far faster. The rates aren't checked against measurements, and an error of 10 kJ/mol changes one 8-fold at 300 °C. The methods share their entropies, whose error can be tenfold too, and isn't in the spread.", "200 °C": {"log10_of_the_rate_per_s": {"ωB97M-V": -5.0, "PBE0-D3(BJ)": -4.3, "r²SCAN-D4": -2.6, "ωB97M(2)": -6.3, "CCSD(T)": -5.7}, "spread_across_methods_in_powers_of_ten": 3.7, "in_ωB97M-V": {"set_by": "the products' parting", "ΔH_kJ_per_mol": 218, "log10_of_the_prefactor_of_exp(−ΔH/RT)_per_s": 19.1}}, "300 °C": {"log10_of_the_rate_per_s": {"ωB97M-V": -0.8, "PBE0-D3(BJ)": -0.3, "r²SCAN-D4": 1.1, "ωB97M(2)": -2.0, "CCSD(T)": -1.4}, "spread_across_methods_in_powers_of_ten": 3.1, "in_ωB97M-V": {"set_by": "the products' parting", "ΔH_kJ_per_mol": 217, "log10_of_the_prefactor_of_exp(−ΔH/RT)_per_s": 19.0}}, "400 °C": {"log10_of_the_rate_per_s": {"ωB97M-V": 2.1, "PBE0-D3(BJ)": 2.5, "r²SCAN-D4": 3.7, "ωB97M(2)": 1.1, "CCSD(T)": 1.6}, "spread_across_methods_in_powers_of_ten": 2.6, "in_ωB97M-V": {"set_by": "the products' parting", "ΔH_kJ_per_mol": 217, "log10_of_the_prefactor_of_exp(−ΔH/RT)_per_s": 18.9}}}, "species": [{"species": "AsH2(NEtMe)", "name": "(ethylmethylamino)arsine", "formula": "C3H10AsN", "spin": "singlet", "starts_relaxed": {"by the learned potential": 32, "by DFT, until clearly higher": 3}, "in_PBE0-D3(BJ)": {"bonds_to_the_centre": [{"ligand": "H", "count": 1, "distances_Å": {"As–H": 1.521}, "bond_order": 0.97, "relaxed_force_constant_N_per_m": 277, "ligand's_intrinsic_charge_e": -0.03}, {"ligand": "H", "count": 1, "distances_Å": {"As–H": 1.54}, "bond_order": 0.94, "relaxed_force_constant_N_per_m": 248, "ligand's_intrinsic_charge_e": -0.07}, {"ligand": "NEtMe", "count": 1, "distances_Å": {"As–N": 1.846}, "bond_order": 0.93, "relaxed_force_constant_N_per_m": 293, "ligand's_intrinsic_charge_e": -0.25}], "angles_degrees": {"H–As–H": [91], "H–As–N": [95, 100]}, "centre's_charge_e": {"intrinsic": 0.35, "Bader": 1.05}, "dipole_moment_D": 0.94, "highest_filled_level_eV": -6.36, "orbital_gap_eV": 6.06, "zero_point_energy_kJ_per_mol": 331.8, "entropy_at_298_K_J_per_mol_K": 361, "strongest_harmonic_infrared_bands_[cm⁻¹,km/mol]": [[788, 58], [2075, 160], [2180, 122], [2973, 63], [3050, 56]], "atoms_Å": "As 0.000 0.000 0.000; H -1.089 0.830 -0.663; H 0.443 1.217 0.833; C 3.406 -0.277 -0.305; C 2.345 -0.722 -1.302; N 1.177 0.134 -1.416; C 1.449 1.455 -1.928; H 3.809 0.706 -0.557; H 4.238 -0.983 -0.292; H 2.998 -0.224 0.708; H 2.792 -0.799 -2.300; H 1.999 -1.726 -1.040; H 2.064 1.377 -2.831; H 1.972 2.112 -1.217; H 0.513 1.945 -2.200"}}, {"species": "AsH2", "name": "arsenic dihydride", "formula": "H2As", "spin": "doublet", "⟨S²⟩_in_ωB97M-V": 0.753, "starts_relaxed": {"by the learned potential": 8, "by DFT, until clearly higher": 3}, "in_PBE0-D3(BJ)": {"bonds_to_the_centre": [{"ligand": "H", "count": 2, "distances_Å": {"As–H": 1.523}, "bond_order": 1.0, "relaxed_force_constant_N_per_m": 280, "ligand's_intrinsic_charge_e": -0.01}], "angles_degrees": {"H–As–H": [91]}, "centre's_charge_e": {"intrinsic": 0.02, "Bader": 0.55}, "centre's_intrinsic_spin_population": 1.05, "dipole_moment_D": 0.19, "highest_filled_level_eV": -6.86, "orbital_gap_eV": 3.76, "zero_point_energy_kJ_per_mol": 32.2, "entropy_at_298_K_J_per_mol_K": 225, "strongest_harmonic_infrared_bands_[cm⁻¹,km/mol]": [[1001, 18], [2181, 99], [2194, 110]], "atoms_Å": "As 0.000 0.000 0.000; H -0.343 -0.314 1.450; H 1.233 -0.890 0.081"}}, {"species": "NEtMe", "name": "ethylmethylaminyl radical", "formula": "C3H8N", "smiles": "CC[N]C", "spin": "doublet", "⟨S²⟩_in_ωB97M-V": 0.754}], "run_times": ["search over shapes, conformers and spins, with the learned potential OrbMol-v2, 3 runs (3 to 15 atoms): 10 to 73 s each on 4 vCPUs (AMD EPYC, Intel Xeon).", "PBE0-D3(BJ) relaxations and vibrations, in our DFT code, 3 runs (3 to 15 atoms): 29 to 150 s each on 4 vCPUs (AMD EPYC).", "single points in four functionals, with PBE0's charges and bond orders, in our DFT code, 3 runs (3 to 15 atoms): 12 to 82 s each on 4 vCPUs (AMD EPYC).", "CCSD(T) in a triple-zeta basis, and MP2 in a quadruple-zeta one, in our DFT code (15 atoms): 78 s on 16 vCPUs (AMD EPYC).", "CCSD(T) in a triple-zeta basis, and MP2 in a quadruple-zeta one, in our DFT code (3 atoms): 5 s on 4 vCPUs (AMD EPYC).", "CCSD(T) in a triple-zeta basis, and MP2 in a quadruple-zeta one, in our DFT code (12 atoms): 94 s on 8 vCPUs (AMD EPYC).", "PBE0-D3(BJ) single points of the two unrelaxed fragments, in our DFT code (3 atoms): 11 s on 4 vCPUs (AMD EPYC)."]}